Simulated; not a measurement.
{"formula": "Mn2N", "space_group": "P-31m", "property": "magnetic moments under pressure", "method": {"name": "r²SCAN, from cells of slightly less and more volume with the shape and atoms relaxed, at 0 K", "program": "dft", "known_error": "In our tests of r²SCAN on three strongly magnetic metals, the net moment's fall with pressure was within 12% of the measured one in two of them, but three times too small in YFe₂, and in 29 crystals whose d ln m/d ln V was 1 or more, another meta-GGA found no magnetic order in half, and typically differed by a factor of two in the rest."}, "notes": ["r²SCAN can give V, Cr or Mn moments that are too large, or that the real metal lacks, and may then make it far too soft. In one test, on ten metals in which a third or more of the atoms were of those elements and had at least 1 μB, three bulk moduli were 24 to 43% below the measured ones, and the rest within 18%.", "The remaining notes are on the crystal's structure and ground state.", "r²SCAN can give a metal moments that are too large, or that the real one lacks, and can choose the wrong order.", "r²SCAN's large moments on Mn made several metals' volumes over 5% too large in our tests."], "caution": "The crystal's structure or ground state is in some doubt; see the notes after the results.", "values": {"log_moment_slope_with_log_volume": 0.93, "hydrostatic_bulk_modulus_GPa": 106}, "structure": {"cell": {"a": 4.99, "c": 4.63}, "sites": [["Mn", "6k", 0.3329, 0, 0.2473], ["N", "1a", 0, 0, 0], ["N", "2d", "1/3", "2/3", 0.5]], "relaxed_in": "r²SCAN", "starting_structure": "a calculated one from the Alexandria database"}, "ground_state": {"method": "r²SCAN", "program": "dft", "energy_above_hull_meV_per_atom": 43, "magnetic_order": "antiferromagnetic"}, "notes_on_the_results": {"notes": ["With 2% less and more volume (steps of 0.02 in ln V), and the shape and atoms relaxed, in the same magnetic order, the pressure changes by +2.16 and −2.10 GPa, which is a bulk modulus of 106 GPa. Each 1% of volume changes a by 0.33% and c by 0.34%.", "The integral of the spin density's size, which is 2.52 μB per atom, changes by −1.95% when squeezed and by +1.78% when stretched, so d ln m/d ln V is 0.93.", "The remaining notes are on the crystal's structure and ground state.", "Another structure of this formula, one built by analogy in space group P4_2/mnm, lies 38 meV per atom below the crystal.", "In its magnetic order, a distortion strains the crystal by up to 0.6% and shifts atoms by up to 0.04 Å, which is averaged out in the structure that is given."]}, "run_times": {"this_property": ["r²SCAN relaxation in a fixed cell, 7 runs (18 atoms, 450 k-points, spin-polarised): from 26 s (2 steps) to 65 s (4 steps) on 16 vCPUs, summing to 5.7 min."]}}